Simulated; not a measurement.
{"formula": "C10H18Cl3EuN2O5", "space_group": "P-1", "property": "Bader charges", "method": {"name": "r²SCAN+rVV10, with Bader's analysis of the density", "program": "our DFT code", "known_error": "In our tests on over 100 crystals, our DFT code's and VASP's mean charges of an element differed by 0.01 e in the median, and by about 0.3 e at most, in perchlorates, where our DFT code's match a calculation with all the electrons."}, "notes": ["Sites are numbered by element in the order of the structure's list, and are given only where an element's atoms differ by 0.05 e or more.", "A Bader charge is not an oxidation state: in a salt it's usually smaller, and in an alloy it also counts how the atoms share the space.", "Our own script averages the atoms' charges, and gives any maximum of the density on a bond between two like atoms of a non-metal or metalloid to those atoms.", "The remaining notes are on the crystal's structure and ground state.", "r²SCAN puts Eu's filled 4f levels too high, which narrows the gap of a compound of divalent Eu or closes it, and its volume can be 5% too small. It also binds trivalent Eu too weakly, by about 0.6 eV for each Eu atom beyond its usual error, in our test against measurement.", "Beside the open 4f shell of trivalent Ce, Eu or Yb, the gap in r²SCAN+rVV10 usually opens at the 4f levels, and was 4 to 8 times too narrow in our tests on five oxides.", "r²SCAN+rVV10 can choose the wrong magnetic order, or give one to a crystal that really has none."], "caution": "The crystal's structure or ground state is in some doubt; see the notes after the results.", "structure": {"cell": {"a": 6.882, "b": 10.983, "c": 11.303, "alpha": 89.01, "beta": 86.8, "gamma": 74.96}, "sites": [["N", "2i", 0.1104, 0.0874, 0.1962], ["N", "2i", 0.159, 0.3199, 0.1518], ["H", "2i", 0.029, 0.4579, 0.6139], ["H", "2i", 0.0272, 0.9589, 0.3104], ["H", "2i", 0.1355, 0.7794, 0.1749], ["H", "2i", 0.1409, 0.4999, 0.2084], ["H", "2i", 0.1969, 0.9214, 0.5205], ["H", "2i", 0.25, 0.455, 0.6378], ["H", "2i", 0.2601, 0.1002, 0.5215], ["H", "2i", 0.267, 0.571, 0.0153], ["H", "2i", 0.3011, 0.9021, 0.6388], ["H", "2i", 0.288, 0.8145, 0.9716], ["H", "2i", 0.3133, 0.2029, 0.8789], ["H", "2i", 0.3221, 0.0264, 0.9201], ["H", "2i", 0.3365, 0.0383, 0.3978], ["H", "2i", 0.3556, 0.3255, 0.4662], ["H", "2i", 0.3504, 0.4199, 0.8473], ["H", "2i", 0.4069, 0.3287, 0.3298], ["H", "2i", 0.4049, 0.6758, 0.3986], ["H", "2i", 0.4444, 0.2449, 0.641], ["Eu", "2i", 0.0047, 0.7338, 0.6538], ["C", "2i", 0.0931, 0.9716, 0.2234], ["C", "2i", 0.1548, 0.8704, 0.1464], ["C", "2i", 0.1814, 0.4362, 0.1337], ["C", "2i", 0.1919, 0.1073, 0.0884], ["C", "2i", 0.2093, 0.236, 0.0623], ["C", "2i", 0.2392, 0.8901, 0.0358], ["C", "2i", 0.2514, 0.4758, 0.0263], ["C", "2i", 0.258, 0.0097, 0.0065], ["C", "2i", 0.277, 0.27, 0.951], ["C", "2i", 0.2983, 0.3912, 0.933], ["O", "2i", 0.113, 0.511, 0.6402], ["O", "2i", 0.2126, 0.0806, 0.4456], ["O", "2i", 0.23, 0.8617, 0.5855], ["O", "2i", 0.2961, 0.3292, 0.3885], ["O", "2i", 0.4517, 0.3264, 0.6069], ["Cl", "2i", 0.0827, 0.6999, 0.4081], ["Cl", "2i", 0.3368, 0.6733, 0.7869], ["Cl", "2i", 0.4118, 0.0621, 0.6922]], "relaxed_in": "r²SCAN+rVV10", "starting_structure": "a measured one from the Crystallography Open Database"}, "values": {"mean_charges_e": {"N": -1.34, "H": 0.39, "Eu": 2.16, "C": 0.2, "O": -1.26, "Cl": -0.74}, "charges_of_unlike_sites_e": {"H1": 0.62, "H2": 0.09, "H3": 0.09, "H4": 0.1, "H5": 0.62, "H6": 0.65, "H7": 0.61, "H8": 0.09, "H9": 0.62, "H10": 0.11, "H11": 0.11, "H12": 0.1, "H13": 0.61, "H14": 0.64, "H15": 0.1, "H16": 0.62, "H17": 0.62, "H18": 0.61, "C1": 0.55, "C2": -0.02, "C3": 0.55, "C4": 0.53, "C5": 0.53, "C6": -0.03, "C7": -0.01, "C8": -0.02, "C9": -0.03, "C10": -0.02}, "mean_basin_volumes_Å3": {"N": 13.5, "H": 3.9, "Eu": 15.3, "C": 10.4, "O": 17.4, "Cl": 33.1}}, "ground_state": {"method": "r²SCAN+rVV10", "program": "our DFT code", "energy_above_hull_meV_per_atom": 137, "magnetic_order": "ferromagnetic", "kind_of_order_is_decided_in_this_method": false}, "notes_on_the_results": {"notes": ["The basins leave out 2% of the cell, where the density is under 0.001 electrons per bohr³.", "The remaining notes are on the crystal's structure and ground state.", "Its Eu has a moment of about 6 μB, which marks it as trivalent, or nearly so. The real trivalent ion has no moment in its ground state, since its orbital moment, which is left out here, cancels its spin. r²SCAN+rVV10 also puts its one empty majority-spin 4f level at or just above the Fermi level, which closes any real gap or makes it far too narrow.", "The magnetic order is undecided, since the lowest states are too close to rank with confidence."]}, "run_times": {"this_property": ["Our DFT code, r²SCAN+rVV10 single point with Bader charges (78 atoms, 60 k-points, spin-polarised): 5.0 min on 16 vCPUs (AMD EPYC)."]}}